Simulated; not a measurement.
{"formula": "SiPN3", "space_group": "Cc", "property": "dielectric response", "method": {"name": "r²SCAN perturbation theory, at 0 K", "program": "dft", "known_error": "In our tests against measurements, in r²SCAN, electronic permittivities of main-group and closed-shell compounds were typically 4% too high (65 crystals), and static ones under 20 were 4% off (85, mostly measured at room temperature)."}, "notes": ["The indices and the reflectance, at normal incidence, hold well below the gap and above the vibrations, and the polarisability is by Clausius and Mossotti's relation. A single permittivity is a mean over directions, and the single index and the reflectance follow from the mean electronic permittivity. The principal indices are listed lowest first, and the birefringence is their spread.", "Tensors have x along a and y in the plane of a and b, and a Born tensor is that of the atom at its site's listed position, with a row for each direction of the field. An element's sites are numbered in the structure's order.", "The listed frequencies are harmonic, at Γ and transverse, with each degenerate set given once. Stability away from Γ wasn't calculated.", "The static permittivity is for a cell that keeps its shape, so it leaves out any part from a piezoelectric strain.", "The remaining notes are on the crystal's structure and ground state.", "The gap in r²SCAN is typically 20 to 30% too narrow, by our tests."], "caution": "The crystal's structure or ground state is in some doubt; see the notes after the results.", "values": {"static_permittivity": 7.65, "electronic_permittivity": 3.94, "ionic_permittivity": 3.71, "refractive_index": 1.99, "principal_refractive_indices": [1.929, 1.975, 2.05], "birefringence": 0.121, "reflectance_below_the_gap": 0.109, "electronic_polarisability_Å3_per_formula_unit": 6.63, "static_permittivity_tensor": [[7.39, 0, 0.12], [0, 7.56, 0], [0.12, 0, 7.99]], "electronic_permittivity_tensor": [[3.72, 0, 0.02], [0, 4.2, 0], [0.02, 0, 3.9]], "born_charges_e": [{"site": "Si1", "mean": 3.58, "tensor": [[3.33, 0.34, -0.23], [-0.16, 4.1, 0.08], [-0.24, -0.16, 3.3]]}, {"site": "Si2", "mean": 3.58, "tensor": [[3.25, 0.51, -0.12], [-0.07, 4.16, -0.15], [-0.11, 0.17, 3.33]]}, {"site": "P1", "mean": 3.86, "tensor": [[3.41, 0.48, 0.11], [-0.04, 4.36, 0.16], [0.14, -0.24, 3.81]]}, {"site": "P2", "mean": 3.85, "tensor": [[3.5, 0.27, 0.32], [-0.14, 4.27, -0.06], [0.29, 0.24, 3.77]]}, {"site": "N1", "mean": -2.39, "tensor": [[-1.46, -0.02, 0.02], [0, -4.21, 0], [-0.03, 0, -1.51]]}, {"site": "N2", "mean": -2.38, "tensor": [[-1.47, 0.14, -0.04], [0.08, -4.18, 0.04], [0, -0.04, -1.5]]}, {"site": "N3", "mean": -2.53, "tensor": [[-2.68, -0.88, 0.07], [-0.8, -2.23, 0.55], [-0.08, 0.38, -2.68]]}, {"site": "N4", "mean": -2.52, "tensor": [[-2.62, -0.67, -0.3], [-0.58, -2.04, 0.51], [-0.4, 0.33, -2.91]]}, {"site": "N5", "mean": -2.5, "tensor": [[-2.75, 0.77, 0.23], [0.63, -2.11, 0.36], [0.35, 0.24, -2.64]]}, {"site": "N6", "mean": -2.53, "tensor": [[-2.53, 0.76, -0.04], [0.72, -2.12, 0.68], [0.09, 0.47, -2.96]]}], "infrared_active_frequencies_cm-1": [179, 182, 196, 197, 235, 237, 240, 250, 271, 292, 337, 338, 343, 346, 364, 399, 430, 432, 437, 453, 458, 469, 501, 508, 517, 517, 541, 545, 607, 637, 688, 692, 706, 766, 789, 804, 815, 829, 854, 855, 867, 871, 884, 899, 911, 924, 988, 993, 995, 997, 1000, 1051, 1054, 1327, 1331, 1332, 1333], "permittivity_that_each_adds": [0.03, 0.0, 0.0, 0.0, 0.0, 0.0, 0.01, 0.07, 0.09, 0.0, 0.01, 0.0, 0.0, 0.0, 0.1, 0.31, 0.0, 0.0, 0.0, 0.4, 0.0, 0.0, 0.06, 0.02, 0.28, 0.09, 0.01, 0.13, 0.0, 0.0, 0.04, 0.0, 0.01, 0.01, 0.46, 0.07, 0.01, 0.03, 0.01, 0.13, 0.18, 0.06, 0.0, 0.38, 0.0, 0.22, 0.03, 0.13, 0.01, 0.03, 0.02, 0.0, 0.01, 0.0, 0.19, 0.0, 0.08], "other_optical_frequencies_cm-1": [], "highest_polar_longitudinal_frequency_cm-1": 1487}, "structure": {"cell": {"a": 5.249, "b": 9.133, "c": 9.361, "beta": 90.18}, "sites": [["Si", "4a", 0, 0.1593, 0], ["Si", "4a", 0.1761, 0.3388, 0.2485], ["P", "4a", 0.0059, 0.1713, 0.4949], ["P", "4a", 0.1845, 0.331, 0.7462], ["N", "4a", 0.0749, 0.011, 0.4651], ["N", "4a", 0.1056, 0.4897, 0.7161], ["N", "4a", 0.2097, 0.2894, 0.4254], ["N", "4a", 0.222, 0.279, 0.919], ["N", "4a", 0.4612, 0.2844, 0.6749], ["N", "4a", 0.4698, 0.2848, 0.1693]], "relaxed_in": "r²SCAN", "starting_structure": "a calculated one from the Alexandria database"}, "ground_state": {"method": "r²SCAN", "program": "dft", "energy_above_hull_meV_per_atom": 17, "magnetic_order": "none"}, "notes_on_the_results": {"notes": ["Of the 3.71 that the ions add to the mean permittivity, 0.46 comes from the vibration at 789 cm⁻¹ (kinetic energy 70% N and 22% P), 0.40 from that at 453 cm⁻¹ (77% N, 13% Si and 10% P) and 0.38 from that at 899 cm⁻¹ (75% N and 17% P). The lowest vibration that adds 0.1 or more is at 399 cm⁻¹ (69% N, 16% P and 15% Si), and adds 0.31. The polar vibrations' mean frequency, weighted by what each adds and taken over inverse squares, is 553 cm⁻¹. That leaves out those under 250 cm⁻¹, which together add only 0.04.", "The lowest optical vibration's kinetic energy is 40% N, 31% P and 29% Si, and the highest one's 83% N and 13% P.", "The remaining notes are on the crystal's structure and ground state.", "Another structure of this formula, one from the Materials Project in space group P2_1, lies 8 meV per atom below the crystal."]}, "run_times": {"this_property": ["r²SCAN DFPT Γ-point phonons, permittivity and Born charges with their ground state (20 atoms, 48 k-points, further k-points of its own for the field's response): 54 s on 16 vCPUs (Intel Xeon)."]}}